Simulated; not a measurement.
{"formula": "Ba2LaTaO6", "space_group": "R-3", "property": "Seebeck coefficient against doping and temperature", "of": {"carriers": "electrons"}, "method": {"name": "Boltzmann equation at a constant relaxation time, on HSE06's bands with spin–orbit coupling, as our own script fitted them to its levels and r²SCAN's", "program": "The DFT code and BoltzTraP2 26.3.1", "known_error": "In our only tests with gaps over 1 eV in r²SCAN, on three oxides and TiCoSb, whose gaps reach 2.2 eV, it fell short of all 14 measured coefficients, typically by a third."}, "notes": ["BoltzTraP2 interpolated the bands from 346 k-points that symmetry leaves distinct, and misses further points near the edges by about 2 meV.", "Each mass is that of one parabolic band with as many electrons and the same conductivity or Seebeck coefficient.", "The values without an axis are for grains of all orientations side by side.", "While one sign of carrier conducts, the coefficient depends on how the relaxation time changes with energy, and not on its length. The second set of values has scattering in proportion to the density of states, which in doped crystals missed measurements by more, nearly always falling short, and sometimes had the wrong sign.", "Doping only moves the Fermi level in the static crystal's bands, which is crude at 10²¹ per cm³. Phonon drag and polarons are left out, and whether the crystal can be so doped or so heated isn't calculated.", "The remaining notes are on the crystal's structure and ground state.", "In a wide-gap oxide of Ti, V, Nb, Ta, Mo or W, the gap in r²SCAN is typically 0 to 15% below the measured edge of absorption, by our tests."], "caution": "Some of these results are doubtful; see the notes after them.", "values": {"net_doping_per_cm3": [1e+18, 1e+19, 1e+20, 1e+21], "seebeck_coefficient_microvolt_per_K": {"300 K": [-565, -375, -231, -90], "600 K": [-718, -520, -327, -143], "900 K": [-766, -568, -370, -177]}, "seebeck_coefficient_with_scattering_by_density_of_states_microvolt_per_K": {"300 K": [-419, -227, -81, -75], "600 K": [-586, -390, -214, -113], "900 K": [-682, -485, -296, -145]}, "seebeck_coefficient_by_axis_microvolt_per_K": {"a": {"300 K": [-564, -374, -230, -90], "600 K": [-717, -519, -326, -143], "900 K": [-766, -567, -370, -177]}, "c": {"300 K": [-566, -377, -233, -91], "600 K": [-719, -521, -328, -144], "900 K": [-767, -568, -371, -178]}}, "conductivity_over_relaxation_time_1e18_per_ohm_m_s": {"300 K": [0.03, 0.3, 2.9, 31], "600 K": [0.03, 0.3, 3.0, 30], "900 K": [0.029, 0.29, 2.9, 29]}, "conductivity_over_relaxation_time_by_axis_1e18_per_ohm_m_s": {"a": {"300 K": [0.03, 0.29, 2.9, 30], "600 K": [0.029, 0.29, 2.9, 29], "900 K": [0.029, 0.29, 2.9, 28]}, "c": {"300 K": [0.03, 0.3, 3.0, 32], "600 K": [0.031, 0.31, 3.1, 31], "900 K": [0.03, 0.3, 3.0, 30]}}, "fermi_level_above_the_conduction_band_bottom_eV": {"300 K": [-0.08, -0.02, 0.05, 0.17], "600 K": [-0.26, -0.14, -0.01, 0.15], "900 K": [-0.45, -0.28, -0.09, 0.12]}, "conductivity_mass_in_electron_masses": {"300 K": [0.94, 0.95, 0.97, 0.92], "600 K": [0.95, 0.95, 0.95, 0.95], "900 K": [0.96, 0.96, 0.96, 0.97]}, "seebeck_mass_in_electron_masses": {"300 K": [1.7, 1.8, 2.7, 3.2], "600 K": [2.8, 2.9, 2.9, 2.9], "900 K": [2.8, 2.8, 2.8, 2.6]}, "highest_power_factor_over_relaxation_time_1e10_W_per_m_K2_s": {"300 K": 29, "600 K": 62, "900 K": 91}, "doping_at_that_power_factor_per_cm3": {"300 K": 5e+20, "600 K": 8e+20, "900 K": 1e+21}, "seebeck_coefficient_at_that_power_factor_microvolt_per_K": {"300 K": -136, "600 K": -158, "900 K": -177}, "gap_of_these_bands_eV": 5.13}, "structure": {"cell": {"a": 6.156, "c": 14.806}, "sites": [["Ba", "6c", 0, 0, 0.2525], ["La", "3a", 0, 0, 0], ["Ta", "3b", 0, 0, 0.5], ["O", "18f", 0.034, 0.4571, 0.2444]], "relaxed_in": "r²SCAN", "starting_structure": "a calculated one from the Materials Project"}, "ground_state": {"method": "r²SCAN", "program": "dft", "energy_above_hull_meV_per_atom": 0, "magnetic_order": "none"}, "notes_on_the_results": {"notes": ["The bands are r²SCAN's, corrected by a fit to HSE06's own levels at 52 k-points. Near the edges the fit misses a point that is left out of it by about 3 meV, on average.", "The bands have a gap of 5.13 eV, against a gap of 4.17 eV in r²SCAN with spin–orbit coupling. HSE06 places f bands only roughly, so these results would be unreliable if the narrow f bands of La lay near a band edge, which this calculation doesn't tell.", "Within 0.3 eV of their bottom, the conduction bands have minima at Γ (one valley), at Γ (one valley, 0.12 eV higher) and at Γ (one valley, 0.29 eV higher).", "The highest power factor is sought among the dopings of 10¹⁷ to 10²¹ per cm³ that give the coefficient the carriers' own sign, and leave the Fermi level within 0.5 eV of the gap. At 900 K it is still rising at one of those limits."]}, "run_times": {"this_property": ["r²SCAN+SOC single point with band energies, 6 runs (10 atoms, 4×4×4 k-mesh): from 6 s (bands at 6 k-points) to 25 s (bands at 130 k-points) on 16 vCPUs (AMD EPYC), summing to 95 s.", "Gaussian-process model of a hybrid's correction to the bands, 3 runs: 2 to 3 s each on 4 vCPUs (AMD EPYC), summing to 7 s.", "HSE06+SOC single point with band energies, 2 runs (10 atoms, 3×3×3 k-mesh, light settings): 82 s (bands at 20 k-points) and 1.9 min (bands at 26 k-points) on 16 vCPUs (AMD EPYC).", "BoltzTraP2, band interpolation and Boltzmann transport (10 atoms, 13 bands, 346 irreducible k-points): 8 s on 4 vCPUs (AMD EPYC).", "BoltzTraP2, band interpolation and search for valleys (10 atoms, 13 bands, 346 irreducible k-points): 4 s on 4 vCPUs (AMD EPYC).", "Together these used 79 vCPU-minutes."]}}